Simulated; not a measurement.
{"formula": "NiPd2Au", "space_group": "P4/mmm", "property": "magnetic ground state among collinear orders", "method": {"name": "r²SCAN", "program": "dft", "known_error": "On metals of V to Ni other than oxides and halides in our tests, it told rightly whether a magnet has a net moment or is an antiferromagnet in 82 of 96, made strong magnets' net moments 14% too large on average, and gave moments to 13 of 22 that have no magnetic order. Its competing phases and elements may have used any of our builds. Put on one zero, their energies agreed within 0.13 meV per atom in nine of ten, but about one magnetic run in fifty ended in another state."}, "notes": ["The moments are spins alone, and a site's is that within a sphere whose radius is about 0.4 of its atom's shortest bond.", "The values with spin–orbit coupling rest on a further run, with no atom moved and the spins started along c. All the others leave it out.", "Plain r²SCAN's moments in the antiferromagnetic metals that we tested were about right where the measured ones are large, but 1 to 2 μB too high where those are about 2 μB or less. Plain r²SCAN also gives moments, small or large, to many metals that have no magnetic order."], "caution": "Some of these results are doubtful; see the notes after them.", "structure": {"cell": {"a": 3.878, "c": 3.907}, "sites": [["Ni", "1a", 0, 0, 0], ["Pd", "2e", 0, 0.5, 0.5], ["Au", "1c", 0.5, 0.5, 0]], "relaxed_in": "r²SCAN", "starting_structure": "a calculated one from the Alexandria database"}, "values": {"magnetic_order": "antiferromagnetic", "kind_of_order_is_decided_in_this_method": true, "net_moment_μB_per_formula_unit": 0.0, "site_moments_μB": {"Ni": [1.02, -1.02], "Pd": [0.06, -0.06, 0.0]}, "with_spin_orbit": {"sizes_of_spin_moments_μB": {"Ni": 1.0}}, "without_it_on_the_same_k_points": {"sizes_of_spin_moments_μB": {"Ni": 1.0}}, "list_of_orders": [{"order": "the ground state's order (spins opposed in 1/3 of the Ni–Ni pairs at 3.88 Å)", "energy_meV_per_magnetic_atom": -4.7}, {"order": "spins opposed in half of the Ni–Ni pairs at 3.88 Å", "energy_meV_per_magnetic_atom": -4.3}, {"order": "parallel spins", "energy_meV_per_magnetic_atom": 0}, {"order": "spins opposed in 2/3 of the Ni–Ni pairs at 3.88 Å", "energy_meV_per_magnetic_atom": 4.4}, {"order": "spins opposed in all of the Ni–Ni pairs at 3.88 Å", "energy_meV_per_magnetic_atom": 16.5}]}, "ground_state": {"method": "r²SCAN", "program": "dft", "energy_above_hull_meV_per_atom": 76}, "notes_on_the_results": {"notes": ["By their coarse meshes of k-points, the list's energies can be several meV off.", "Spins are opposed in half of the Ni–Ni pairs at 3.88 Å and in none at 3.91 Å. The spins form alternating (100) layers, 3.9 Å apart.", "This is the lowest state found from eight collinear starts. The list's distances and energies, per Ni, are from rougher runs with fewer k-points, on the structure relaxed from parallel spins. With the two compared states relaxed and with the full k-points, this state lies 15.1 meV per Ni below parallel spins. The list leaves out further states, from +4.1 up.", "By our own fit to the orders' energies, the couplings compete. So a non-collinear order, which this search leaves out, is likely to be lower."]}}